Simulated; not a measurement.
{"formula": "BaAl2O(BO3)2", "space_group": "R32", "property": "point defect", "of": {"defect": "Si on Al's site"}, "method": {"name": "HSE06 supercell at one k-point, with the atoms held where r²SCAN left them after a search in PBEsol, and corrected for its size", "program": "VASP 6.6.1, with our DFT code for the band gap and the permittivities, and pydefect 0.10.1 for the correction", "known_error": "Twenty donors' levels were 0.13 eV from measured ones on average, but the eight deeper than 0.1 eV were 0.3 off and the worst 1.2."}, "notes": ["Charges from +1 to −1 were calculated, in a supercell of 48 atoms whose images lie 10.0 Å apart. There, at one mean-value k-point, away from Γ, VASP relaxed twelve defect structures with PBEsol, and then, with r²SCAN, the best at each charge that the defect held. A relaxation stops, often at its first step in the second functional, once it is predicted to gain under 4 meV more in the first or 8 meV in the second, and that gain is counted. One that runs out of steps may have up to 50 meV left. The size correction (after Kumagai and Oba) uses a static permittivity of 4.9 to 6.2 by axis.", "Only the nearest neighbours are listed, so longer bonds may be left out.", "The remaining notes are on the crystal's structure and ground state.", "The gap in r²SCAN is typically 20 to 30% too narrow, by our tests."], "caution": "Some of these results are doubtful; see the notes after them.", "structure": {"cell": {"a": 5.022, "c": 24.519}, "sites": [["Ba", "3a", 0, 0, 0], ["Al", "6c", 0, 0, 0.4315], ["B", "6c", 0, 0, 0.2632], ["O", "3b", 0, 0, 0.5], ["O", "18f", 0.0269, 0.5748, 0.9328]], "relaxed_in": "r²SCAN", "starting_structure": "a calculated one from the Materials Project"}, "values": {"host_band_gap_eV": 6.39, "stable_charges": null, "transition_levels": [{"charges": "+1/-1", "above_valence_band_eV": null, "below_conduction_band_eV": null}]}, "ground_state": {"method": "r²SCAN", "program": "our DFT code", "energy_above_hull_meV_per_atom": 18, "magnetic_order": "none"}, "notes_on_the_results": {"notes": ["VASP then ran HSE06 on three of the defect's structures and on the perfect cell, with the atoms held. Those are the states that were stable in r²SCAN or might become so, and the hybrid hasn't tested any other charge. The valence-band top is the perfect cell's highest level, moved by r²SCAN's step from its k-point to the true top, and the gap of 6.4 eV is HSE06's by our DFT code.", "As the Fermi level rises through the gap, the defect's charge seems to go from +1 to −1. (+1/−1) isn't settled: at a charge of 0, the study in r²SCAN, with self-interaction taken out, traps its electron, and the hybrid binds it less than that study does, and by under 0.6 eV if at all, on a structure from that study. Whatever that state's energy, the charges +1 and −1 cross 5.54 eV above the valence-band top and 0.85 eV below the conduction-band bottom, so the donor level is at least that deep. The charge of −1 may not be stable at all, since the state at a charge of 0 may lie lower.", "Counting from the valence-band top, the study from r²SCAN's energies, in the same gap, has (+1/0) at 4.99 eV; (0/−1) unsettled at 5.99 eV. That study's energy at a charge of 0 isn't plain r²SCAN's, whose self-interaction tends to spread a carrier. The trapped electron's energy is taken from its orbital, as calculated in the same structure without that carrier.", "At a charge of +1, it has 4 O at 1.57 to 1.65 Å, where Al had 4 O at 1.68 to 1.77 Å. At a charge of −1, it has 3 O at 1.64 to 1.79 Å, where Al had 4 O at 1.68 to 1.77 Å (of which 1 O is now 3.71 Å away), and lies 1.3 Å off the site, and one O atom has moved 0.9 Å away from the defect's site.", "With self-interaction taken out, the study in r²SCAN traps an electron 1.39 eV from the conduction-band bottom, at a charge of 0. Methods can differ by half an eV or more on such a carrier, even on one structure.", "These further numbers aren't settled. A state at a charge of 0 isn't counted, since a carrier is bound less than in r²SCAN with its self-interaction taken out. If it is counted, then by HSE06's own states, at +1, 0 and −1, the metastable (+1/0) lies 0.37 eV below the conduction-band bottom.", "HSE06 often makes so wide a gap too narrow, by a few tenths of an eV or, in the widest, by over 2 eV, so levels may lie further from one edge or both than is given, and one just inside the true gap may be missed."]}, "run_times": {"this_property": ["Our DFT code, r²SCAN single point (12 atoms, 64 k-points): 7 s on 4 vCPUs (AMD EPYC).", "Our DFT code, HSE06 single point with band energies (12 atoms, 32 k-points, bands at 1 k-point): 22 s on 16 vCPUs (AMD EPYC).", "Our DFT code, r²SCAN single point with band energies (12 atoms, 108 k-points, bands at 4 k-points): 10 s on 4 vCPUs (AMD EPYC).", "Our DFT code, r²SCAN DFPT Γ-point phonons, permittivity and Born charges with their ground state (12 atoms, 64 k-points, further k-points of its own for the field's response): 19 s on 16 vCPUs (AMD EPYC).", "pydefect, finite-size charge corrections, 19 runs: 2 to 4 s each on 4 vCPUs, summing to 51 s.", "Its runs, timed or not, include those on the perfect crystal, and the semilocal search for the defect's structures."]}}